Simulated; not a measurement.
{"formula": "NbZn5", "space_group": "Cmmm", "property": "optical response and colour of a metal", "method": {"name": "r²SCAN", "program": "our DFT code", "known_error": "In our tests on 21 metals, its reflectance near 633 nm missed the measured one by 4 percentage points in the median, but by 19 to 28 in copper, TiN and AuAl₂, and in an earlier test by 38 in VN."}, "notes": ["The spectrum is that of independent particles, without local fields or spin–orbit coupling. The free electrons' damping isn't calculated, but taken as 0.1 eV. The transitions between bands are smeared by 0.1 eV, and their lifetimes, which would smooth peaks and dips, are left out.", "A reflectance is a flat surface's at normal incidence, and the colour is that of its mirror reflection in daylight. They and ε are means over polarisations. The film is free-standing and has that mean ε, and the sunlight is AM1.5G. The sphere is far smaller than the wavelength, and a value for a range is a mean over photon energy. The dip is the lowest clear local minimum from 390 to 750 nm, and its place is only rough.", "The lowest plasmon is taken as the first energy at which ε₁ rises through zero with an ε₂ under 2, or under 5 if that zero is sharp. The strongest peak of energy loss can lie far higher. Over 8 eV ε₁ often grazes zero, so the plasmon can be many eV wide, and another zero could have counted. Its energy hasn't been tested against measurement."], "structure": {"cell": {"a": 3.904, "b": 11.243, "c": 4.009}, "sites": [["Nb", "2a", 0, 0, 0], ["Zn", "2c", 0.5, 0, 0.5], ["Zn", "4i", 0, 0.3226, 0], ["Zn", "4j", 0, 0.1624, 0.5]], "relaxed_in": "r²SCAN", "starting_structure": "a calculated one from the Alexandria database"}, "values": {"unscreened_plasma_energy_of_free_electrons_eV": 4.67, "least_unscreened_plasma_energy_over_polarisations_eV": 4.03, "polarisation_of_plasmon_and_onset": "along c", "lowest_plasmon_eV": 14.3, "interband_onset_eV": null, "reflectance_percent": {"450 nm": 46, "550 nm": 48, "633 nm": 50, "650 nm": 49}, "permittivity_at_633_nm": {"ε1": 8.5, "ε2": 21}, "dip_in_reflectance": {"wavelength_nm": 420, "reflectance_percent": 46}, "interband_ε2": {"0.5 eV": 16, "0.75 eV": 17, "1 eV": 18, "1.25 eV": 21, "1.5 eV": 20, "2 eV": 21, "3 eV": 17, "5 eV": 14}, "colour_CIELAB": {"L*": 75, "a*": 1, "b*": 3, "C*": 3}, "sunlight_absorbed_by_an_opaque_piece_percent": 48, "daylight_through_a_10_nm_film_percent": 23, "width_of_hyperbolic_range_eV": 0.0, "absorption_of_a_small_sphere_in_water_um2_per_um3": {"400 to 700 nm": 11, "700 to 1350 nm": 6.0}, "mean_interband_ε2_from_800_to_2500_nm": 19}, "ground_state": {"method": "r²SCAN", "program": "our DFT code", "energy_above_hull_meV_per_atom": 39, "magnetic_order": "none"}, "repeats": [{"of": "a metal's optical spectrum", "report": ["Where the record gives no value, any figure that this repeat has for it isn't a value either.", "Optical spectrum by independent particles, in VASP with r²SCAN, on the structure that r²SCAN relaxed in our DFT code, without local fields or spin–orbit coupling. It takes from our DFT code what the highest bands add to ε₁. The free electrons' damping isn't calculated, but taken as 0.1 eV. VASP smears the transitions by 0.25 eV, against 0.1 in our DFT code, so more of the lowest ones' absorption can show at 0.5 eV.", "The free electrons' plasma energy is 4.63 eV (4.0 along a, 4.1 along b and 5.7 along c). The plasmon is given for light polarised along c, where the crystal conducts best. That polarisation's ε₁ first rises through zero at 1.29 eV, but with an ε₂ of 12 that is too damped to count as a plasmon. The lowest zero that is sharp, or has little loss, is the plasmon at 14.36 eV.", "The transitions between bands give a mean ε₂ of 18 at 0.5 eV, 19 at 1 eV, 20 at 2 eV, 17 at 3 eV and 14 at 5 eV. Up to 8 eV, it has peaks of 20 at 1.3 eV and 20 at 4.0 eV. For light polarised along c, their ε₂ is already over 1 at 0.3 eV, the lowest energy that is looked at, so no onset is given. A clear window, in which it stays under 1 just above the plasmon, is looked for only where the plasmon lies under 5 eV.", "At 633 nm (1.96 eV) the mean ε is 8.0 + 20i, which carries no surface plasmon at this wavelength, so that the quality −ε₁/ε₂ counts as 0, and a flat surface reflects 49%, as a mean over polarisations. By axis it reflects 46% along a, 55% along b and 46% along c, a contrast of 9 points.", "It reflects 46% at 450 nm, 49% at 550 nm and 49% at 650 nm, with a dip to 46% at 470 nm. In daylight that is a lightness L* of 75, with a* = 0 (red is positive and green negative) and b* = 3 (yellow is positive and blue negative), for a chroma of 3.", "An opaque piece absorbs 48% of sunlight (AM1.5G), and a free film 10 nm thick, with its ε averaged over directions, would pass 23% of daylight.", "A sphere of it in water, far smaller than the wavelength, has a cross-section for absorption, in μm² for each μm³, of 11 from 400 to 700 nm and 6.0 from 700 to 1350 nm, as means over photon energy. It has no strong, clear peak between 0.5 and 5 eV, but rises to 35 by 5 eV. The sphere's plasmon needs ε₁ near −3.5 and a small ε₂.", "From 800 to 2500 nm the transitions between bands give a mean ε₂ of 19. Within that range their ε₂ is 18 at 0.5 eV, 18 at 0.75 eV, 19 at 1 eV, 20 at 1.25 eV and 19 at 1.5 eV.", "From 3.49 eV to 4.30 eV, ε₁ is negative for one polarisation and positive for another, and that is the widest of several such stretches. But to count as hyperbolic it has to be larger in size than ε₂ in both, and no such range is 0.05 eV wide. Within that stretch it comes nearest at 3.96 eV, where ε is 2.9 + 21i along a, −4.6 + 20i along b and 4.7 + 20i along c.", "These values are from the mean of the spectra on several k-meshes, whose plasma energies are 4.4, 4.7 and 4.7 eV."]}], "notes_on_the_results": {"notes": ["The free electrons' plasma energy is 4.67 eV (4.0 along a, 4.2 along b and 5.6 along c). The plasmon is given for light polarised along c, where the crystal conducts best. That polarisation's ε₁ first rises through zero at 1.27 eV, but with an ε₂ of 13 that is too damped to count as a plasmon. The lowest zero that is sharp, or has little loss, is the plasmon at 14.30 eV.", "Up to 8 eV, the mean ε₂ of the transitions between bands has local peaks of 22 at 1.4 eV, 21 at 2.0 eV and 21 at 4.0 eV. For light polarised along c, the ε₂ of the transitions between bands is already over 1 at 0.3 eV, the lowest energy that is looked at, so no onset is given. A clear window, in which it stays under 1 just above the plasmon, is looked for only where the plasmon lies under 5 eV.", "At 633 nm, depending on the polarisation, it reflects 46% along a, 55% along b and 47% along c, a contrast of 9 points.", "The absorption of a small sphere of it in water has no strong, clear peak between 0.5 and 5 eV, but rises to 34 μm² per μm³ by 5 eV. The sphere's plasmon needs ε₁ near −3.5 and a small ε₂.", "From 3.46 eV to 4.17 eV, ε₁ is negative for one polarisation and positive for another, and that is the widest of several such stretches. But to count as hyperbolic it has to be larger in size than ε₂ in both, and no such range is 0.05 eV wide. Within that stretch it comes nearest at 4.00 eV, where ε is 1.9 + 21i along a, −5.4 + 21i along b and 5.6 + 22i along c."]}, "run_times": {"this_property": ["Our DFT code, r²SCAN single point with independent-particle optics (6 atoms, 672 k-points, 336-point k-mesh for the optics, 71 bands, k·p interpolation between the k-points): 48 s on 4 vCPUs (AMD EPYC)."]}}